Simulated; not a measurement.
{"formula": "BaBe2N2", "space_group": "I4/mcm", "property": "infrared spectrum", "method": {"name": "r²SCAN, from the harmonic vibrations at Γ and the Born charges", "program": "dft", "known_error": "In our tests of r²SCAN on 200 measured infrared and Raman lines of 41 crystals, half of the frequencies were within 1.6% and nine in ten within 7%, soft ones worst, but no intensity was compared with a measurement."}, "notes": ["Only a few kinds of bond are examined in naming a mode's motion, so it may also stretch others.", "The lines are at their harmonic, transverse frequencies. Stability away from Γ wasn't calculated. Intensities are areas, averaged over directions and for a mole of the formula as it's written. A relative one has the largest as 100, and is null where symmetry forbids the line. Brackets give the direction of the field that is absorbed. Only the main shares of the kinetic energy are given.", "The remaining notes are on the crystal's structure and ground state.", "The gap in r²SCAN is typically 20 to 30% too narrow, by our tests."], "structure": {"cell": {"a": 5.645, "c": 8.434}, "sites": [["Ba", "4a", 0, 0, 0.25], ["Be", "8h", 0.1283, 0.6283, 0], ["N", "8h", 0.3337, 0.8337, 0]], "relaxed_in": "r²SCAN", "starting_structure": "a calculated one from the Materials Project"}, "values": {"infrared_active_lines": 6, "strongest_line_cm-1": 879, "its_intensity_km_per_mol": 3176, "total_intensity_km_per_mol": 5338, "highest_polar_longitudinal_frequency_cm-1": 1036, "lines": [{"frequency_cm-1": 89, "symmetry": "Eg", "relative_intensity": null, "raman_active": true, "kinetic_energy": "Ba 83%"}, {"frequency_cm-1": 93, "symmetry": "A2g", "relative_intensity": null, "raman_active": false, "kinetic_energy": "Ba 99%"}, {"frequency_cm-1": 156, "symmetry": "A2u (∥ c)", "relative_intensity": 15, "raman_active": false, "kinetic_energy": "N 60%, Ba 24%, Be 16%"}, {"frequency_cm-1": 157, "symmetry": "Eg", "relative_intensity": null, "raman_active": true, "kinetic_energy": "N 80%, Ba 16%"}, {"frequency_cm-1": 174, "symmetry": "Eu (⊥ c)", "relative_intensity": 10, "raman_active": false, "kinetic_energy": "N 48%, Be 27%, Ba 25%"}, {"frequency_cm-1": 223, "symmetry": "B1u", "relative_intensity": null, "raman_active": false, "kinetic_energy": "N 94%"}, {"frequency_cm-1": 279, "symmetry": "B1g", "relative_intensity": null, "raman_active": true, "kinetic_energy": "N 83%, Be 17%"}, {"frequency_cm-1": 575, "symmetry": "Eg", "relative_intensity": null, "raman_active": true, "kinetic_energy": "Be 92%"}, {"frequency_cm-1": 582, "symmetry": "A2g", "relative_intensity": null, "raman_active": false, "kinetic_energy": "N 95%"}, {"frequency_cm-1": 593, "symmetry": "Eu (⊥ c)", "relative_intensity": 7, "raman_active": false, "kinetic_energy": "N 76%, Be 24%"}, {"frequency_cm-1": 637, "symmetry": "A1g", "relative_intensity": null, "raman_active": true, "kinetic_energy": "N 62%, Be 38%"}, {"frequency_cm-1": 639, "symmetry": "B1u", "relative_intensity": null, "raman_active": false, "kinetic_energy": "Be 94%"}, {"frequency_cm-1": 657, "symmetry": "A2u (∥ c)", "relative_intensity": 7, "raman_active": false, "kinetic_energy": "Be 74%, N 25%"}, {"frequency_cm-1": 663, "symmetry": "A2g", "relative_intensity": null, "raman_active": false, "kinetic_energy": "Be 94%", "motion": "stretches Be–N"}, {"frequency_cm-1": 665, "symmetry": "B1g", "relative_intensity": null, "raman_active": true, "kinetic_energy": "Be 83%, N 17%", "motion": "stretches Be–N"}, {"frequency_cm-1": 791, "symmetry": "Eu (⊥ c)", "relative_intensity": 29, "raman_active": false, "kinetic_energy": "Be 87%", "motion": "stretches Be–N"}, {"frequency_cm-1": 809, "symmetry": "B2g", "relative_intensity": null, "raman_active": true, "kinetic_energy": "N 63%, Be 37%", "motion": "stretches Be–N"}, {"frequency_cm-1": 879, "symmetry": "Eu (⊥ c)", "relative_intensity": 100, "raman_active": false, "kinetic_energy": "Be 52%, N 47%", "motion": "stretches Be–N"}, {"frequency_cm-1": 985, "symmetry": "B2g", "relative_intensity": null, "raman_active": true, "kinetic_energy": "Be 63%, N 37%", "motion": "stretches Be–N"}, {"frequency_cm-1": 1000, "symmetry": "A1g", "relative_intensity": null, "raman_active": true, "kinetic_energy": "Be 62%, N 38%", "motion": "stretches Be–N"}]}, "ground_state": {"method": "r²SCAN", "program": "dft", "energy_above_hull_meV_per_atom": 0, "magnetic_order": "none"}, "notes_on_the_results": {"notes": ["By symmetry, the optical modes are 2A1g + 2B1g + 2B2g + 3Eg, seen in Raman spectra alone; 2A2u + 4Eu, seen in infrared spectra alone; and 3A2g + 2B1u, seen in neither.", "The Born charges, as means over directions and each element's atoms, are 2.61 for Ba, 1.46 for Be and −2.77 for N. A line's dipole needn't follow from the mean Born charges, since their principal values run from 2.13 to 3.57 for Ba, from 0.30 to 2.21 for Be and from −3.52 to −2.08 for N."]}, "run_times": {"this_property": ["r²SCAN DFPT Γ-point phonons, permittivity and Born charges with their ground state (10 atoms, 5×5×5 k-mesh, further k-points of its own for the field's response): 15 s on 16 vCPUs (AMD EPYC)."]}}